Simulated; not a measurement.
{"formula": "CaFeIn4", "space_group": "Pmma", "property": "magnetic ground state among collinear orders", "method": {"name": "r²SCAN", "program": "dft", "known_error": "On metals of V to Ni other than oxides and halides in our tests, it told rightly whether a magnet has a net moment or is an antiferromagnet in 82 of 96, made strong magnets' net moments 14% too large on average, and gave moments to 13 of 22 that have no magnetic order. Its competing phases and elements may have used any of our builds. Put on one zero, their energies agreed within 0.13 meV per atom in nine of ten, but about one magnetic run in fifty ended in another state."}, "notes": ["The moments are spins alone, and a site's is that within a sphere whose radius is about 0.4 of its atom's shortest bond.", "A label such as In1 counts that element's sites, in the structure's order.", "r²SCAN puts the magnetic metals Cr, Fe and Co too low in energy beside many of their compounds, so one that has been made can seem unstable, most of all where that element is among its competing phases.", "Plain r²SCAN's moments in the antiferromagnetic metals that we tested were about right where the measured ones are large, but 1 to 2 μB too high where those are about 2 μB or less. Plain r²SCAN also gives moments, small or large, to many metals that have no magnetic order."], "caution": "Some of these results are doubtful; see the notes after them.", "values": {"magnetic_order": "antiferromagnetic", "kind_of_order_is_decided_in_this_method": true, "net_moment_μB_per_formula_unit": 0.0, "site_moments_μB": {"Ca": [0.03, -0.03], "Fe": [2.59, -2.59], "In1": [0.03, -0.03]}, "list_of_orders": [{"order": "the ground state's order (spins opposed in all of the Fe–Fe pairs at 4.25 Å, none at 5.24 Å and none at 6.32 Å)", "energy_meV_per_magnetic_atom": -99}, {"order": "spins opposed in none of the Fe–Fe pairs at 4.25 Å, all at 5.24 Å and all at 6.32 Å", "energy_meV_per_magnetic_atom": -96}, {"order": "spins opposed in none of the Fe–Fe pairs at 4.25 Å, all at 5.24 Å and none at 6.32 Å", "energy_meV_per_magnetic_atom": -65}, {"order": "spins opposed in none of the Fe–Fe pairs at 4.25 Å, half at 5.24 Å and half at 6.32 Å", "energy_meV_per_magnetic_atom": -51}, {"order": "parallel spins", "energy_meV_per_magnetic_atom": 0}]}, "structure": {"cell": {"a": 8.699, "b": 4.234, "c": 7.56}, "sites": [["Ca", "2e", 0.25, 0, 0.389], ["Fe", "2e", 0.25, 0, 0.8066], ["In", "2a", 0, 0, 0], ["In", "2f", 0.25, 0.5, 0.0652], ["In", "4j", 0.0665, 0.5, 0.6848]], "relaxed_in": "r²SCAN", "starting_structure": "a calculated one from the Alexandria database"}, "ground_state": {"method": "r²SCAN", "program": "dft", "energy_above_hull_meV_per_atom": 119}, "notes_on_the_results": {"notes": ["By their coarse meshes of k-points, the list's energies can be several meV off.", "Spins are opposed in all of the Fe–Fe pairs at 4.23 Å and in none at 5.24 Å. The spins form alternating (010) layers, 4.2 Å apart.", "This is the lowest state found from 11 collinear starts. The list's distances and energies, per Fe, are from rougher runs with fewer k-points, on the structure relaxed from parallel spins. With the two compared states relaxed and with the full k-points, this state lies 98 meV per Fe below parallel spins. The list leaves out further states, from −46 up."]}}